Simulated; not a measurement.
{"formula": "MgCoNi", "space_group": "Imma", "property": "magnetocrystalline anisotropy and orbital moments", "method": {"name": "r²SCAN with spin–orbit coupling, in the projected form, by second variation, summed by tetrahedra, without the spins' canting", "program": "dft", "known_error": "On 20 ferromagnetic metals in our tests, given their measured structures and orders, it had the measured easy direction for 16 and the anisotropy constant within a factor of two for 10, but another order can reverse its sign. r²SCAN has no unique form for spins that can tilt. On 60 random magnets with small cells, in the DFT code but with smearing, older PAW data and coarser k-meshes, the spin–orbit part in its multicollinear form, which we trust less, differed from the projected form's by a median of 21%, and had the other sign for 6."}, "notes": ["The anisotropy field is 2K/M, the magnetic hardness is √(K/μ₀M²), and the bound on the energy product is for a coercivity as large as that field.", "The anisotropy is for 0 K, and includes the dipolar energy. We haven't tested the orbital moments against measurements.", "The remaining notes are on the crystal's structure and ground state.", "r²SCAN puts the magnetic metals Cr, Fe and Co too low in energy beside many of their compounds, so one that has been made can seem unstable, most of all where that element is among its competing phases.", "r²SCAN can give a metal moments that are too large, or that the real one lacks, and can choose the wrong order."], "values": {"anisotropy_constant_MJ_per_m3": 0.82, "anisotropy_energy_meV_per_magnetic_atom": 0.1, "easy_axis": "c", "hard_axis": "b", "direction_is_clear_of_the_k_point_error": true, "anisotropy_field_T": 3.4, "magnetic_hardness_parameter": 1.66, "bound_on_the_energy_product_kJ_per_m3": 75, "spin_magnetisation_T": 0.61, "orbital_moments_μB": {"spins along c": {"Co": 0.082, "Ni": 0.033}, "spins along a": {"Co": 0.085, "Ni": 0.04}}}, "structure": {"cell": {"a": 4.65, "b": 4.962, "c": 6.856}, "sites": [["Mg", "4e", 0, 0.25, 0.6242], ["Co", "4c", 0.25, 0.25, 0.25], ["Ni", "4a", 0, 0, 0]], "relaxed_in": "r²SCAN", "starting_structure": "a calculated one from the Alexandria database"}, "ground_state": {"method": "r²SCAN", "program": "dft", "energy_above_hull_meV_per_atom": 31, "magnetic_order": "ferromagnetic"}, "notes_on_the_results": {"notes": ["Spin–orbit coupling is added to the collinear state by second variation. In r²SCAN the spin moments within atomic spheres are Mg −0.06, Co 1.87, Ni 0.51 μB. The magnetic atoms are taken to be those of Co and Ni.", "The easiest direction is c. Spins along a cost 0.102 meV per magnetic atom more, and along b, the hardest, 0.120. The barrier between the first two is K = 0.82 MJ/m³, to within about 0.03 from the k-points and how they are summed.", "In meV per magnetic atom, the energy along a less that along c is made of +0.123 from spin–orbit coupling in second variation with smearing, −0.008 from removing the smearing and −0.014 from the dipolar fields between the atoms (without a sample's shape). Half the change in each element's spin–orbit energy is Mg +0.000, Co +0.056, Ni +0.067. That splits what two elements cause together equally between them, and would add up to the first part if second order were exact.", "Orbital moments are means over a site's atoms, projected on orthogonalised (Löwdin) atomic orbitals, in second variation, and positive where parallel to the atom's spin.", "The dipolar part is summed over the spin density of the run without spin–orbit coupling. It leaves out each atom's field on itself, taking an atom to be all the points that lie nearest to it. With touching spheres as the atoms, it would be −0.013 meV per magnetic atom, in place of −0.014.", "In its projected form, r²SCAN sees the spin density only along the direction that is being tested, so a tilt of the spins away from that direction has no exchange field. Symmetry lets the spins cant when they lie along some of these directions. The projected form leaves out the energy of that canting, which can exceed the whole anisotropy, and reverse its sign.", "The finest k-mesh has 4,096 points. The directions' energies are summed on it by tetrahedra, which have no smearing but converge more slowly with the k-mesh. The density, the spin and orbital moments and the elements' shares have a Gaussian smearing of 0.1 eV. The PAW data and the cutoff, of 561 eV, are the defaults of the DFT code."]}, "run_times": {"this_property": ["r²SCAN single point (6 atoms, 8×8×8 k-mesh, spin-polarised): 16 s on 4 vCPUs (Intel Xeon).", "NumPy and SciPy, dipolar sum over the spin density: 2 s on 4 vCPUs (Intel Xeon).", "r²SCAN single point with force-theorem magnetic anisotropy, continued from the converged state (6 atoms, 8×8×8 k-mesh, 16×16×16 k-mesh for the non-self-consistent bands, spin-polarised): 1.9 min on 4 vCPUs (Intel Xeon).", "Together these used 8.7 vCPU-minutes."]}}